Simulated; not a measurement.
{"formula": "Au2InBi", "space_group": "Pm", "property": "Mössbauer parameters", "of": {"nucleus": "197Au"}, "method": {"name": "r²SCAN", "program": "dft", "known_error": "Those of linear gold(I) were 11 to 38% too small, and those of square-planar gold(III) up to 1.9 mm/s off, most of all where the measured one is near zero."}, "notes": ["Spin–orbit coupling is left out, which can move the gradients at and beside Au, In and Bi. In our tests it moved some heavy elements' by next to nothing, and Bi's in Bi₂Se₃ by over half.", "The line was fitted to shifts from −1.47 to +2.45 mm/s, so one outside that range may be further off."], "caution": "Some of these results are doubtful; see the notes after them.", "structure": {"cell": {"a": 4.26, "b": 3.934, "c": 5.726, "beta": 105.59}, "sites": [["Au", "1a", 0, 0, 0], ["Au", "1b", 0.2973, 0.5, 0.3728], ["In", "1a", 0.8245, 0, 0.4739], ["Bi", "1b", 0.4723, 0.5, 0.8927]], "relaxed_in": "r²SCAN", "starting_structure": "a calculated one from the Alexandria database"}, "values": {"sites": {"Au1": {"isomer_shift_mm_per_s": null, "quadrupole_splitting_mm_per_s": -0.29, "Vzz_1e21_V_per_m2": -2.68, "asymmetry": 0.24, "Vzz_axis": "towards a neighbouring In"}, "Au2": {"isomer_shift_mm_per_s": null, "quadrupole_splitting_mm_per_s": -0.96, "Vzz_1e21_V_per_m2": -8.52, "asymmetry": 0.62, "Vzz_axis": "towards a neighbouring Bi"}}}, "ground_state": {"method": "r²SCAN", "program": "dft", "energy_above_hull_meV_per_atom": 46, "magnetic_order": "none"}, "notes_on_the_results": {"notes": ["The parameters are for atoms at rest. Velocities are for the γ ray of 77.3 keV. The splitting has the sign of eQVzz, for the ground level's tabulated quadrupole moment Q of +547 mb (Stone, IAEA, INDC(NDS)-0833, 2021). A site's number counts its element's sites in the structure's order.", "At Au1 the isomer shift comes out as +3.02 mm/s.", "At Au1, a coarser mesh of k-points changes the quadrupole splitting by 0.02 mm/s.", "At Au2 the isomer shift comes out as +3.24 mm/s.", "By Löwdin's projections in the DFT code, Au1's d orbitals hold 9.66 electrons, and dxy + dx²−y² − (dxz + dyz)/2 − dz² is 0.00, with z along the axis of Vzz; Au2's d orbitals hold 9.67 electrons, and dxy + dx²−y² − (dxz + dyz)/2 − dz² is +0.01, with z along the axis of Vzz. These counts move charge from anions to cations, so they compare only between sites with like neighbours, and to about 0.03 electron. A positive imbalance makes Vzz more positive, but uneven p orbitals, which aren't counted, often outweigh it.", "The isomer shift is against a source in Pt, from the density at the nucleus by a straight line that is fitted to the measured shifts of 12 sites. It misses those by nearly a fifth of their range, so the shift isn't given as a value.", "The remaining notes are on the crystal's structure and ground state.", "The crystal's relaxation moved far from the starting structure.", "The crystal lies 46 meV per atom above another structure of this formula, one built by analogy with a form of Au₂SnBi, in space group Pmmn."]}, "run_times": {"this_property": ["r²SCAN single point with electric field gradients (4 atoms, 10,640 k-points): 2.4 min on 16 vCPUs (Intel Xeon).", "r²SCAN single point with electric field gradients on a coarser k-mesh as a check (4 atoms, 4,200 k-points): 2.0 min on 4 vCPUs (Intel Xeon).", "r²SCAN single point (4 atoms, 2,288 k-points): 26 s on 16 vCPUs (AMD EPYC).", "Together these used 52 vCPU-minutes."]}}